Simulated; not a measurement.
{"formula": "Sr3Ga4Si2", "space_group": "C2/m", "property": "relaxed structure and formation energy", "method": {"name": "r²SCAN", "program": "dft", "known_error": "On alloys and other crystals with few anions or none in our tests, it missed measured formation enthalpies by 0.05 eV per atom and volumes by 1.5% on average. Its competing phases and elements may have used any of our builds. Put on one zero, their energies agreed within 0.13 meV per atom in nine of ten, but about one magnetic run in fifty ended in another state."}, "notes": ["A learned potential took the relaxation's first steps, and DFT finished it. No distortion of lower symmetry was looked for, except any that an order of spins or orbitals brings, so the crystal may be unstable against one.", "The hull is built from a list of measured and predicted phases of these elements, in the same method. Most of those were relaxed by a learned potential and then loosely by DFT, which in a few left the potential's cell as it was.", "The states at the Fermi level are averaged over about 0.1 eV.", "A label such as Sr1 counts that element's sites, in the structure's order.", "The formation energy is relative to fcc Sr (ferromagnetic in r²SCAN, unlike the real metal; the moments lower that metal by about 8 meV per Sr atom), α-Ga and diamond Si.", "Our list of phases has no other structure of this formula, so none was compared."], "structure": {"cell": {"a": 11.991, "b": 4.231, "c": 8.715, "beta": 94.62}, "sites": [["Sr", "2a", 0, 0, 0], ["Sr", "4i", 0.3318, 0, 0.3342], ["Ga", "4i", 0.0513, 0, 0.3842], ["Ga", "4i", 0.2718, 0, 0.9409], ["Si", "4i", 0.3859, 0, 0.7217]], "relaxed_in": "r²SCAN", "before_relaxation": {"source": "a calculated one from the Alexandria database", "space_group": "C2/m", "cell": {"a": 12.003, "b": 4.28, "c": 8.753, "beta": 95.2}, "sites": [["Sr", "2a", 0, 0, 0], ["Sr", "4i", 0.3318, 0, 0.335], ["Ga", "4i", 0.0529, 0, 0.385], ["Ga", "4i", 0.2704, 0, 0.939], ["Si", "4i", 0.3872, 0, 0.7225]]}}, "values": {"formation_energy_eV_per_atom": -0.589, "energy_above_hull_meV_per_atom": 0, "cohesive_energy_eV_per_atom": 3.49, "band_gap_eV": 0.0, "states_at_fermi_level_per_eV_per_atom": 0.29, "unenhanced_sommerfeld_coefficient_mJ_per_K2_per_mol_of_atoms": 0.68, "density_g_per_cm3": 4.51, "volume_Å3_per_atom": 24.48, "magnetic_order": "none", "dimensions_of_bonding": 3, "is_polar": false, "nearest_neighbours_Å": {"Ga–Ga": 2.43, "Ga–Si": 2.44, "Sr–Ga": 3.34}, "neighbours": {"Sr1": "8 Ga (2 at 3.34, 2 at 3.35 and 4 at 3.46 Å) and 4 Si at 3.42 Å", "Sr2": "8 Ga at 3.36 to 3.45 Å and 4 Si (2 at 3.37, 1 at 3.39 and 1 at 3.46 Å)", "Ga1": "1 Ga at 2.45 Å, 2 Si at 2.45 Å and 6 Sr at 3.35 to 3.45 Å", "Ga2": "2 Ga at 2.43 Å, 1 Si at 2.44 Å and 6 Sr at 3.34 to 3.46 Å", "Si": "3 Ga (1 at 2.44 and 2 at 2.45 Å) and 6 Sr at 3.37 to 3.46 Å"}, "lowest_mixture_of_other_formulas": [{"formula": "Sr2Ga3Si", "space_group": "Fmmm", "share_of_atoms": 0.667, "formation_energy_eV_per_atom": -0.607, "structure_is_from": "OQMD"}, {"formula": "SrGaSi", "space_group": "P-6m2", "share_of_atoms": 0.333, "formation_energy_eV_per_atom": -0.552, "structure_is_from": "the Materials Project"}], "energy_above_that_mixture_meV_per_atom": 0}, "notes_on_the_results": {"notes": ["The relaxed crystal is itself among the listed phases, one from Alexandria.", "No moments survive from a start with parallel spins.", "Its electrons could fill whole bands, but these overlap the next by at least 1.31 eV."]}, "run_times": {"relaxation_and_ground_state": ["The learned potential PET-MAD, first guess at the structure, which DFT may not use (9 atoms): 12 s on 4 vCPUs (AMD EPYC).", "r²SCAN single point, 3 runs (9 atoms): from 10 s (144 k-points, light settings) to 16 s (144 k-points, spin-polarised, light settings) on 4 vCPUs (AMD EPYC), summing to 40 s.", "r²SCAN single point (9 atoms, 432 k-points): 9 s on 16 vCPUs (AMD EPYC).", "r²SCAN relaxation (9 atoms, 200 k-points, 6 steps): 12 s on 16 vCPUs (AMD EPYC).", "r²SCAN single point with band energies (9 atoms, 243 k-points, bands at 282 k-points): 11 s on 16 vCPUs (AMD EPYC).", "Together these used 12 vCPU-minutes."]}}